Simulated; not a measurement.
{"formula": "Co2PdPt3", "space_group": "P4/mmm", "property": "magnetic moments under pressure", "method": {"name": "r²SCAN, from cells of slightly less and more volume with the shape and atoms relaxed, at 0 K", "program": "dft", "known_error": "In our tests of r²SCAN on three strongly magnetic metals, the net moment's fall with pressure was within 12% of the measured one in two of them, but three times too small in YFe₂, and in 29 crystals whose d ln m/d ln V was 1 or more, another meta-GGA found no magnetic order in half, and typically differed by a factor of two in the rest."}, "notes": ["The values leave out spin–orbit coupling.", "The remaining notes are on the crystal's structure and ground state.", "r²SCAN puts the magnetic metals Cr, Fe and Co too low in energy beside many of their compounds, so one that has been made can seem unstable, most of all where that element is among its competing phases.", "r²SCAN can give a metal moments that are too large, or that the real one lacks, and can choose the wrong order."], "values": {"log_moment_slope_with_log_volume": 0.39, "hydrostatic_bulk_modulus_GPa": 227}, "structure": {"cell": {"a": 2.705, "c": 11.412}, "sites": [["Co", "2g", 0, 0, 0.3378], ["Pd", "1a", 0, 0, 0], ["Pt", "1d", 0.5, 0.5, 0.5], ["Pt", "2h", 0.5, 0.5, 0.1821]], "relaxed_in": "r²SCAN", "starting_structure": "a calculated one from the Alexandria database"}, "ground_state": {"method": "r²SCAN", "program": "dft", "energy_above_hull_meV_per_atom": 1, "magnetic_order": "ferromagnetic"}, "notes_on_the_results": {"notes": ["With 2% less and more volume (steps of 0.02 in ln V), and the shape and atoms relaxed, in the same magnetic order, the pressure changes by +4.79 and −4.28 GPa, which is a bulk modulus of 227 GPa. Each 1% of volume changes a by 0.30% and c by 0.41%.", "The integral of the spin density's size, which is 1.04 μB per atom, changes by −0.76% when squeezed and by +0.79% when stretched, so d ln m/d ln V is 0.39. The net moment changes by −0.038 and +0.042 μB per formula unit."]}, "run_times": {"this_property": ["r²SCAN relaxation in a fixed cell, 5 runs (6 atoms, 972 k-points, spin-polarised): from 9 s (3 steps) to 14 s (1 step) on 16 vCPUs, summing to 53 s."]}}